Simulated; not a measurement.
{"formula": "Rb3K2NaBr6", "space_group": "C2/m", "property": "relaxed structure and formation energy", "method": {"name": "r²SCAN+rVV10", "program": "dft"}, "notes": ["A learned potential took the relaxation's first steps, and DFT finished it. No distortion of lower symmetry was looked for, except any that an order of spins or orbitals brings, so the crystal may be unstable against one.", "The hull is built from a list of measured and predicted phases of these elements, in the same method. Most of those were relaxed by a learned potential and then loosely by DFT, which in a few left the potential's cell as it was.", "A label such as Rb1 counts that element's sites, in the structure's order.", "The formation energy is relative to bcc Rb, bcc K, bcc Na and solid Br₂.", "Our list of phases has no other structure of this formula, so none was compared.", "The gap of a halide in r²SCAN+rVV10 is typically 25 to 35% too narrow, by our tests."], "values": {"formation_energy_eV_per_atom": -1.934, "energy_above_hull_meV_per_atom": 18, "cohesive_energy_eV_per_atom": 3.13, "band_gap_eV": 4.84, "gap_is_direct": true, "least_direct_gap_eV": 4.84, "density_g_per_cm3": 3.24, "volume_Å3_per_atom": 35.78, "magnetic_order": "none", "dimensions_of_bonding": 3, "is_polar": false, "nearest_neighbours_Å": {"Na–Br": 3.09, "K–Br": 3.25, "Rb–Br": 3.35}, "neighbours": {"Rb1": "6 Br (4 at 3.35 and 2 at 3.49 Å) [RbBr₆ octahedron, angles 83 to 97°]", "Rb2": "6 Br (2 at 3.36, 2 at 3.38 and 2 at 3.46 Å) [RbBr₆ octahedron, angles 82 to 95°]", "K": "6 Br (2 at 3.25 and 4 at 3.26 Å) [KBr₆ octahedron, angles 83 to 94°]", "Na": "6 Br (4 at 3.09 and 2 at 3.11 Å) [NaBr₆ octahedron]", "Br1": "1 Na at 3.11 Å, 2 K at 3.26 Å and 3 Rb (2 at 3.38 and 1 at 3.49 Å)", "Br2": "1 Na at 3.09 Å, 2 K at 3.25 and 3.26 Å and 3 Rb (1 at 3.35, 1 at 3.36 and 1 at 3.46 Å)"}, "lowest_mixture_of_other_formulas": [{"formula": "RbBr", "space_group": "Pm-3m", "share_of_atoms": 0.5, "formation_energy_eV_per_atom": -1.985, "structure_is_from": "the Materials Project"}, {"formula": "KBr", "space_group": "Fm-3m", "share_of_atoms": 0.333, "formation_energy_eV_per_atom": -1.979, "structure_is_from": "the Materials Project"}, {"formula": "NaBr", "space_group": "Fm-3m", "share_of_atoms": 0.167, "formation_energy_eV_per_atom": -1.8, "structure_is_from": "the Materials Project"}], "energy_above_that_mixture_meV_per_atom": 18}, "structure": {"cell": {"a": 8.052, "b": 13.936, "c": 8.111, "beta": 109.37}, "sites": [["Rb", "2a", 0, 0, 0], ["Rb", "4g", 0, 0.329, 0], ["K", "4h", 0, 0.1656, 0.5], ["Na", "2d", 0, 0.5, 0.5], ["Br", "4i", 0.2594, 0, 0.7307], ["Br", "8j", 0.2342, 0.3411, 0.7268]], "relaxed_in": "r²SCAN+rVV10", "before_relaxation": {"source": "a calculated one from the Alexandria database", "space_group": "C2/m", "cell": {"a": 8.251, "b": 14.29, "c": 8.278, "beta": 109.49}, "sites": [["Rb", "2a", 0, 0, 0], ["Rb", "4g", 0, 0.3306, 0], ["K", "4h", 0, 0.1663, 0.5], ["Na", "2d", 0, 0.5, 0.5], ["Br", "4i", 0.259, 0, 0.73], ["Br", "8j", 0.2358, 0.3406, 0.7295]]}}, "notes_on_the_results": {"notes": ["The RbBr in the mixture lies 3 meV per atom below its usual form, which is in space group Fm-3m (COD 9009737).", "No moments survive from a start with parallel spins.", "The band gap is direct, at Γ."], "on_the_method": {"known_error": "On compounds with a large volume per atom in our tests, it missed measured formation enthalpies by 0.06 eV per atom and volumes by 1.7% on average. Its competing phases and elements may have used any of our builds. Put on one zero, their energies agreed within 0.13 meV per atom in nine of ten, but about one magnetic run in fifty ended in another state."}}, "run_times": {"relaxation_and_ground_state": ["The learned potential PET-MAD, first guess at the structure, which DFT may not use (12 atoms): 15 s on 4 vCPUs (Intel Xeon).", "r²SCAN+rVV10 single point (12 atoms, 3×3×3 k-mesh, spin-polarised): 16 s on 4 vCPUs (Intel Xeon).", "r²SCAN+rVV10 relaxation, 2 runs (12 atoms): 10 s (96 k-points, 2 steps) and 16 s (3×3×3 k-mesh, 5 steps) on 16 vCPUs.", "r²SCAN+rVV10 single point with band energies (12 atoms, 3×3×3 k-mesh, bands at 75 k-points): 9 s on 16 vCPUs (AMD EPYC).", "r²SCAN+rVV10 single point with band energies (12 atoms, 3×3×3 k-mesh, bands at 5 k-points): 16 s on 4 vCPUs (Intel Xeon).", "Together these used 12 vCPU-minutes."]}}